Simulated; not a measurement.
{"formula": "PrNdCu2O2S2", "space_group": "P4mm", "property": "band gap", "method": {"name": "HSE06, without phonons or spin–orbit coupling", "program": "our DFT code", "known_error": "In our tests on 80 compounds of Cu or Ag, HSE06 missed the measured gap by 0.35 eV on average, and was usually too narrow."}, "notes": ["Real 4f levels can lie within the gap, and absorb light below it.", "The remaining notes are on the crystal's structure and ground state.", "Pr and Nd are calculated as trivalent, with their 4f electrons held in the core, so those moments and levels are left out. Their PAW files are pslibrary's, regenerated with an added f projector that was set by agreement with VASP.", "Pr's filled 4f level can really lie above the anions' bands, and narrow the gap greatly. Pr₂O₃'s measured optical gap is 3.9 eV (quoted by Boust et al., arXiv:2110.00400), while in our test HSE06 gave 5.3 with Pr's 4f shell frozen."], "structure": {"cell": {"a": 3.943, "c": 8.472}, "sites": [["Pr", "1a", 0, 0, 0], ["Nd", "1b", 0.5, 0.5, 0.2931], ["Cu", "2c", 0.5, 0, 0.6457], ["O", "2c", 0.5, 0, 0.1491], ["S", "1a", 0, 0, 0.4846], ["S", "1b", 0.5, 0.5, 0.8092]], "relaxed_in": "r²SCAN", "starting_structure": "a calculated one from the Open Quantum Materials Database"}, "values": {"band_gap_eV": 2.88, "gap_type": "direct", "valence_top_at": "Γ", "conduction_bottom_at": "Γ", "least_direct_gap_eV": 2.88}, "ground_state": {"method": "r²SCAN", "program": "our DFT code", "energy_above_hull_meV_per_atom": 8, "band_gap_eV": 2.1, "magnetic_order_without_4f_moments": "none"}, "run_times": {"this_property": ["Our DFT code, HSE06 single point with band energies (8 atoms, 64 k-points, bands at 3 k-points): 25 s on 16 vCPUs (AMD EPYC)."]}}